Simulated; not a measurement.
{"formula": "Sr6CdSn(BO3)6", "space_group": "R-3", "property": "Seebeck coefficient against doping and temperature", "of": {"carriers": "holes"}, "method": {"name": "Boltzmann equation at a constant relaxation time, on HSE06's bands with spin–orbit coupling, as our own script fitted them to its levels and r²SCAN's", "program": "The DFT code and BoltzTraP2 26.3.1", "known_error": "In our only tests with gaps over 1 eV in r²SCAN, on three oxides and TiCoSb, whose gaps reach 2.2 eV, it fell short of all 14 measured coefficients, typically by a third."}, "notes": ["BoltzTraP2 interpolated the bands from 73 k-points that symmetry leaves distinct, and misses further points near the edges by about 3 meV.", "Each mass is that of one parabolic band with as many holes and the same conductivity or Seebeck coefficient.", "The values without an axis are for grains of all orientations side by side.", "While one sign of carrier conducts, the coefficient depends on how the relaxation time changes with energy, and not on its length. The second set of values has scattering in proportion to the density of states, which in doped crystals missed measurements by more, nearly always falling short, and sometimes had the wrong sign.", "Doping only moves the Fermi level in the static crystal's bands, which is crude at 10²¹ per cm³. Phonon drag and polarons are left out, and whether the crystal can be so doped or so heated isn't calculated.", "The remaining notes are on the crystal's structure and ground state.", "The gap in r²SCAN is typically 20 to 30% too narrow, by our tests."], "caution": "Some of these results are doubtful; see the notes after them.", "structure": {"cell": {"a": 12.254, "c": 9.199}, "sites": [["Sr", "18f", 0.0324, 0.4661, 0.3078], ["Cd", "3a", 0, 0, 0], ["Sn", "3b", 0, 0, 0.5], ["B", "18f", 0.0573, 0.1916, 0.2392], ["O", "18f", 0.0105, 0.264, 0.1868], ["O", "18f", 0.0285, 0.8677, 0.1591], ["O", "18f", 0.0371, 0.1591, 0.3874]], "relaxed_in": "r²SCAN", "starting_structure": "a calculated one from the Materials Cloud three-dimensional crystals database, as copied in the data set Massive Atomic Diversity"}, "values": {"net_doping_per_cm3": [1e+18, 1e+19, 1e+20, 1e+21], "seebeck_coefficient_microvolt_per_K": {"300 K": [780, 582, 383, 185], "600 K": [820, 621, 423, 222], "900 K": [844, 646, 447, 248]}, "seebeck_coefficient_with_scattering_by_density_of_states_microvolt_per_K": {"300 K": [746, 548, 351, 166], "600 K": [812, 613, 415, 217], "900 K": [846, 648, 449, 251]}, "seebeck_coefficient_by_axis_microvolt_per_K": {"a": {"300 K": [790, 591, 393, 192], "600 K": [822, 624, 425, 224], "900 K": [844, 646, 447, 247]}, "c": {"300 K": [756, 558, 360, 164], "600 K": [813, 615, 416, 218], "900 K": [845, 647, 448, 250]}}, "conductivity_over_relaxation_time_1e18_per_ohm_m_s": {"300 K": [0.0027, 0.027, 0.27, 2.5], "600 K": [0.0017, 0.017, 0.17, 1.6], "900 K": [0.0012, 0.012, 0.12, 1.1]}, "conductivity_over_relaxation_time_by_axis_1e18_per_ohm_m_s": {"a": {"300 K": [0.0029, 0.029, 0.29, 2.7], "600 K": [0.0019, 0.019, 0.19, 1.8], "900 K": [0.0013, 0.013, 0.13, 1.3]}, "c": {"300 K": [0.0024, 0.024, 0.23, 2.0], "600 K": [0.0013, 0.013, 0.13, 1.2], "900 K": [0.00092, 0.0092, 0.091, 0.86]}}, "fermi_level_below_the_valence_band_top_eV": {"300 K": [-0.18, -0.12, -0.06, 0.0], "600 K": [-0.41, -0.3, -0.18, -0.05], "900 K": [-0.66, -0.48, -0.3, -0.12]}, "conductivity_mass_in_electron_masses": {"300 K": [10, 10, 10, 11], "600 K": [17, 17, 17, 18], "900 K": [24, 24, 24, 25]}, "seebeck_mass_in_electron_masses": {"300 K": [9.2, 9.2, 9.1, 8.4], "600 K": [6.3, 6.3, 6.2, 5.8], "900 K": [5.0, 5.0, 5.0, 4.8]}, "highest_power_factor_over_relaxation_time_1e10_W_per_m_K2_s": {"300 K": 8.4, "600 K": 7.8, "900 K": 6.9}, "doping_at_that_power_factor_per_cm3": {"300 K": 9e+20, "600 K": 1e+21, "900 K": 1e+21}, "seebeck_coefficient_at_that_power_factor_microvolt_per_K": {"300 K": 191, "600 K": 222, "900 K": 248}, "gap_of_these_bands_eV": 5.57}, "ground_state": {"method": "r²SCAN", "program": "dft", "energy_above_hull_meV_per_atom": 0, "magnetic_order": "none"}, "notes_on_the_results": {"notes": ["The holes are so heavy that they may hop rather than move in bands, which the calculation assumes.", "The bands are r²SCAN's, corrected by a fit to HSE06's own levels at 36 k-points. Near the edges the fit misses a point that is left out of it by about 3 meV, on average.", "The bands have a gap of 5.57 eV, against a gap of 4.45 eV in r²SCAN with spin–orbit coupling.", "Within 0.3 eV of their top, the valence bands have maxima at the zone-boundary point k = (0, 1, 0.5) (one valley, shared by 2 bands), at a point near k = (0, 0, 0.7) (2 valleys, 0.05 eV lower), at the zone-boundary point k = (0.5, 0.5, 0) (one valley, 0.15 eV lower), at the zone-boundary point k = (0.5, 0, 0.5) (one valley, 0.19 eV lower) and further off at other points. Here k is in the reciprocal axes of the conventional cell. Valleys with a barrier of under 15 meV between them count as one.", "The highest power factor is sought among the dopings of 10¹⁷ to 10²¹ per cm³ that give the coefficient the carriers' own sign, and leave the Fermi level within 0.5 eV of the gap. At 600 and 900 K it is still rising at one of those limits."]}, "run_times": {"this_property": ["r²SCAN+SOC single point with band energies, 5 runs (32 atoms, 3×3×3 k-mesh): from 16 s (bands at 6 k-points) to 86 s (bands at 70 k-points) on 16 vCPUs (Intel Xeon), summing to 3.5 min.", "Gaussian-process model of a hybrid's correction to the bands, 3 runs: 1 to 2 s each on 4 vCPUs (AMD EPYC), summing to 4 s.", "HSE06+SOC single point with band energies, 5 runs (32 atoms, 3×3×3 k-mesh, bands at 6 k-points, light settings): 2.6 to 11 min each on 16 vCPUs, summing to 24 min.", "BoltzTraP2, band interpolation and Boltzmann transport (32 atoms, 18 bands, 73 irreducible k-points): 5 s on 4 vCPUs (AMD EPYC).", "BoltzTraP2, band interpolation and search for valleys (32 atoms, 18 bands, 73 irreducible k-points): 2 s on 4 vCPUs (AMD EPYC).", "Together these used 7.5 vCPU-hours."]}}